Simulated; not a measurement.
{"formula": "K3H2Br", "space_group": "P-3m1", "property": "refractive index and optical absorption", "method": {"name": "r²SCAN+rVV10 by independent particles, moved to HSE06's gap, without excitons, local fields, phonons or spin–orbit coupling", "program": "dft", "known_error": "In our tests on 54 crystals with direct gaps over 1.2 eV, it missed the refractive index measured below the gap by 3% on average, while Abbe numbers were about a quarter too high, and absorption near the edge was often only half the measured."}, "notes": ["The onsets rest on HSE06's gap, which is too narrow in such halides, and leave out excitons, which lower a real edge and so take back part of that error. In our tests on five, that gap lay from 1.5 eV under the measured edge of absorption to 0.3 above it.", "The remaining notes are on the crystal's structure and ground state.", "The gap in r²SCAN+rVV10 is typically 20 to 30% too narrow, by our tests."], "structure": {"cell": {"a": 4.216, "c": 10.39}, "sites": [["K", "1a", 0, 0, 0], ["K", "2d", "1/3", "2/3", 0.3006], ["H", "2d", "1/3", "2/3", 0.8499], ["Br", "1b", 0, 0, 0.5]], "relaxed_in": "r²SCAN+rVV10", "starting_structure": "a calculated one from the Open Quantum Materials Database"}, "values": {"refractive_index_at_long_wavelengths": 1.6, "electronic_permittivity": 2.57, "refractive_index_at_589_nm": 1.64, "refractive_index_at_589_nm_by_polarisation": {"across c": 1.64, "along c": 1.65}, "birefringence_at_long_wavelengths": 0.01, "birefringence_at_589_nm": 0.011, "abbe_number": 24, "onset_of_direct_absorption_at_1_per_μm_eV": 4.86, "onset_above_band_gap_eV": 0.08, "onset_of_direct_absorption_at_10_per_μm_eV": 4.94, "direct_absorption_at_589_nm_per_μm": 0, "efficiency_of_an_ideal_solar_cell_0.5_μm_thick_by_direct_absorption_percent": 0.0}, "ground_state": {"method": "r²SCAN+rVV10", "program": "dft", "energy_above_hull_meV_per_atom": 26, "magnetic_order": "none"}, "notes_on_the_results": {"notes": ["Every transition is moved up by 0.67 eV, which makes the least direct gap 4.86 eV, as in HSE06. The band gap in HSE06 is 4.79 eV, and without phonons nothing is absorbed between the two.", "The transition across r²SCAN+rVV10's least direct gap, at M, is allowed: its Kane energy 2|p|²/m is 2.35 eV, as a mean over polarisations (3.2 across c and 0.70 along c).", "Up to 12 eV, the mean ε₂, smoothed by 0.1 eV, has peaks of 3.2 at 6.1 eV, 2.6 at 8.2 eV, 2.2 at 9.0 eV and 2.3 at 11.4 eV."]}, "run_times": {"this_property": ["HSE06 single point with band energies (6 atoms, 50 k-points, bands at 4 k-points): 10 s on 16 vCPUs (Intel Xeon).", "r²SCAN+rVV10 single point with independent-particle optics (6 atoms, 144 k-points, 48 bands, k·p interpolation between the k-points): 25 s on 4 vCPUs (Intel Xeon).", "r²SCAN+rVV10 single point with independent-particle optics (6 atoms, 144 k-points, 1 k-point for the optics, 15 empty bands): 11 s on 4 vCPUs (Intel Xeon).", "Together these used 5.1 vCPU-minutes."]}}